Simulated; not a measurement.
{"formula": "LaYGa2Al2", "space_group": "P-3m1", "property": "orbital make-up of the electronic states", "method": {"name": "r²SCAN, with Löwdin's projections of the states", "program": "our DFT code", "known_error": "In our tests on 61 crystals, our DFT code and VASP agreed within 0.05 eV on a centre and 1 point on a share nine times in ten, but another choice of orbitals often changes a share by 10 to 60% of itself, and typically moves a centre by 0.1 eV, or by 0.3 for an early metal's d and 0.7 for a metal's p."}, "notes": ["Our DFT code projects the states on free atoms' orbitals, made orthogonal by Löwdin's method, and our own script averages over energy, so counts and shares are approximate.", "A shell's centre is the mean energy of the middle 80% of its filled states, over all its element's atoms, and its marks are the means around their 10% and 90% points. Its count includes its share of the bonds, so a formally empty shell has one too.", "Energies are from the Fermi level, and states are counted down to −12 eV, or −17 for La 5d, Y 4d, Ga 4s, Ga 4p and Al 3p. A shell may have gaps between its marks, so its centre is a mean and needn't be a level. Weight in a distant band can pull a mark far out, and the centre too.", "Densities of states are of both spins, and are converged to about 5%, except beside narrow peaks and in dips. Those at the Fermi level are averaged over about 0.1 eV, so beside a steep edge they take in its tail.", "The rest of the states lies in shells that aren't named, such as most elements' outer s, or in no orbital, as between the atoms. Most metals' empty p shells aren't projected on, so their neighbours' counts and shares take in part of that weight.", "The d shells of La and Y are wide enough to take in part of the neighbours' states, so their weight in the filled states and at the Fermi level can be too high.", "The f shell of La is empty in the free atom, so its count is mixed in from other states, and its weight in the filled states and at the Fermi level depends much on the projection."], "values": {"filled_shells": {"La 5d": {"electrons_per_atom": 2.1, "centre_eV": -1.61, "lower_mark_eV": -6.0, "upper_mark_eV": -0.2}, "La 4f": {"electrons_per_atom": 0.1, "centre_eV": -1.4, "lower_mark_eV": -4.4, "upper_mark_eV": -0.2}, "Y 4d": {"electrons_per_atom": 2.0, "centre_eV": -1.79, "lower_mark_eV": -6.1, "upper_mark_eV": -0.2}, "Ga 4s": {"electrons_per_atom": 1.0, "centre_eV": -6.88, "lower_mark_eV": -8.3, "upper_mark_eV": -3.4}, "Ga 4p": {"electrons_per_atom": 2.5, "centre_eV": -2.3, "lower_mark_eV": -5.6, "upper_mark_eV": -0.6}, "Al 3p": {"electrons_per_atom": 2.2, "centre_eV": -2.53, "lower_mark_eV": -7.2, "upper_mark_eV": -0.5}}, "states_at_the_fermi_level_per_eV_per_atom": 0.45, "mean_states_per_eV_per_atom_in_ranges_from_the_fermi_level": {"−1.5 to 0 eV": 0.68, "−0.3 to 0 eV": 0.54, "0 to 0.3 eV": 0.43, "0 to 1.5 eV": 0.36}, "shares_at_the_fermi_level_percent": {"La 5d": 32, "Y 4d": 29, "Al 3p": 18, "Ga 4p": 14, "La 4f": 2, "Ga 4s": 1, "the rest": 4}, "states_at_the_fermi_level_per_eV_per_atom_of_its_element": {"La 5d": 0.87, "La 4f": 0.062, "Y 4d": 0.8, "Ga 4s": 0.01, "Ga 4p": 0.19, "Al 3p": 0.24}}, "structure": {"cell": {"a": 4.298, "c": 8.64}, "sites": [["La", "1a", 0, 0, 0], ["Y", "1b", 0, 0, 0.5], ["Ga", "2d", "1/3", "2/3", 0.2651], ["Al", "2d", "1/3", "2/3", 0.7388]], "relaxed_in": "r²SCAN", "starting_structure": "a calculated one from the Alexandria database"}, "ground_state": {"method": "r²SCAN", "program": "our DFT code", "energy_above_hull_meV_per_atom": 30, "magnetic_order": "none"}, "notes_on_the_results": {"notes": ["Within 1.5 eV of the Fermi level the density of states, per eV and atom and averaged over about 0.1 eV, is highest (0.86) at −0.85 eV. It stays above half of that from −2.53 to +0.13 eV, which reaches beyond those 1.5 eV. Within 1.5 eV of the Fermi level it is lowest (0.17) at +1.10 eV."]}, "run_times": {"this_property": ["Our DFT code, r²SCAN single point with density of states (6 atoms, 400 k-points, 2,592-point k-mesh for the density of states): 12 s on 16 vCPUs (AMD EPYC)."]}}